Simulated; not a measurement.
{"formula": "KTlWF6", "space_group": "P-31c", "property": "electric field gradients and quadrupole couplings", "method": {"name": "r²SCAN+U (U = 3 eV on W)", "program": "dft", "known_error": "In our tests on 74 crystals, none a known magnet or with a U, 83 quadrupole couplings lay typically 10% from the measured ones, but small ones can be far off, and in four salts with nearly degenerate d orbitals Fe's Mössbauer splittings were mostly 1.6 to 3 times too large."}, "notes": ["The gradients are for atoms at rest. Vzz is the tensor's principal value of largest size. A coupling is the size of eQVzz/h, for the isotope's tabulated quadrupole moment Q (Stone, IAEA, INDC(NDS)-0833, 2021).", "Spin–orbit coupling is left out, which can move the gradients at and beside Tl and W. In our tests it moved some heavy elements' by next to nothing, and Bi's in Bi₂Se₃ by over half.", "We haven't compared a gradient at Tl and W with measurement, so the known error doesn't cover it.", "The gradients are those of the magnetic state, whose order, uneven filling of the orbitals or slight distortion can give a site a gradient or an asymmetry that the structure's symmetry forbids. Where it makes a site's atoms differ, the largest is given. An NQR line leaves out the hyperfine field of that order, which would split it.", "The remaining notes are on the crystal's structure and ground state.", "The gap in r²SCAN+U may be too narrow, but a U on Mo or W can also open a gap in a crystal that is really a metal.", "The magnetic orders were compared without spin–orbit coupling, which is strong on W, and can change which is lowest.", "r²SCAN+U can choose the wrong magnetic order, or give one to a crystal that really has none."], "caution": "The crystal's structure or ground state is in some doubt; see the notes after the results.", "structure": {"cell": {"a": 6.399, "c": 9.923}, "sites": [["K", "2c", "1/3", "2/3", 0.25], ["Tl", "2b", 0, 0, 0], ["W", "2d", "2/3", "1/3", 0.25], ["F", "12i", 0.0776, 0.4141, 0.6358]], "relaxed_in": "r²SCAN+U (U = 3 eV on W)", "starting_structure": "a calculated one from the Alexandria database"}, "values": {"sites": {"K": {"Vzz_1e21_V_per_m2": 1.54, "asymmetry": 0.0, "Vzz_axis": "along c", "isotope": "39K", "quadrupole_coupling_size_MHz": 2.24, "highest_NQR_line_MHz": 1.12}, "Tl": {"Vzz_1e21_V_per_m2": 4.76, "asymmetry": 0.0}, "W": {"Vzz_1e21_V_per_m2": 39.3, "asymmetry": 0.0}, "F": {"Vzz_1e21_V_per_m2": 8.1, "asymmetry": 0.35}}}, "ground_state": {"method": "r²SCAN+U", "program": "dft", "energy_above_hull_meV_per_atom": 34, "magnetic_order": "ferromagnetic", "kind_of_order_is_decided_in_this_method": false}, "notes_on_the_results": {"notes": ["The remaining notes are on the crystal's structure and ground state.", "The lowest calculated mixture of competing phases rests on the fitted energy of W, with which that metal's compounds are usually off by 0.1 eV for each of its atoms, and seldom by over 0.3. Alloys and other metal-rich compounds of W are left out in r²SCAN+U, and one of them might lower the mixture.", "The magnetic order is undecided, since the lowest states are too close to rank with confidence.", "The gap depends on the order: in r²SCAN+U and on the same k-points, another state, with opposed spins and no net moment, has a gap that is 0.14 eV wider.", "The electrons with a U may settle in several states, and this is the lowest that a search found in this cell."]}, "run_times": {"this_property": ["r²SCAN+U single point with electric field gradients (18 atoms, 144 k-points, spin-polarised): 21 s on 16 vCPUs (Intel Xeon)."]}}